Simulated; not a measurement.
{"formula": "Hf3NbPd2", "space_group": "P4/mmm", "property": "Bader charges", "method": {"name": "r²SCAN, with Bader's analysis of the density", "program": "our DFT code", "known_error": "In our tests on over 100 crystals, our DFT code's and VASP's mean charges of an element differed by 0.01 e in the median, and by about 0.3 e at most, in perchlorates, where our DFT code's match a calculation with all the electrons."}, "notes": ["Sites are numbered by element in the order of the structure's list, and are given only where an element's atoms differ by 0.05 e or more.", "A Bader charge is not an oxidation state: in a salt it's usually smaller, and in an alloy it also counts how the atoms share the space.", "Our own script averages the atoms' charges, and gives any maximum of the density on a bond between two like atoms of a non-metal or metalloid to those atoms.", "Electrons between the atoms, as in an electride, count as an atom's unless the density has a maximum there.", "The values leave out spin–orbit coupling."], "values": {"mean_charges_e": {"Hf": 1.2, "Nb": -0.57, "Pd": -1.52}, "charges_of_unlike_sites_e": {"Hf1": 1.65, "Hf2": 0.98}, "mean_basin_volumes_Å3": {"Hf": 15.6, "Nb": 21.0, "Pd": 22.1}}, "structure": {"cell": {"a": 3.353, "c": 9.958}, "sites": [["Hf", "1a", 0, 0, 0], ["Hf", "2g", 0, 0, 0.3301], ["Nb", "1d", 0.5, 0.5, 0.5], ["Pd", "2h", 0.5, 0.5, 0.155]], "relaxed_in": "r²SCAN", "starting_structure": "a calculated one from the Alexandria database"}, "ground_state": {"method": "r²SCAN", "program": "our DFT code", "energy_above_hull_meV_per_atom": 77, "magnetic_order": "none"}, "run_times": {"this_property": ["Our DFT code, r²SCAN single point with Bader charges (6 atoms, 768 k-points): 23 s on 4 vCPUs (AMD EPYC)."]}}